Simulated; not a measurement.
{"step": "SiH3Cl* → SiH3* + Cl*", "covered_by": "Si*, 18 in the cell, or 15.6 a nm²", "face": "NiSi₂(111)", "about": "Part of a network of reactions for the thermal atomic layer deposition of NiSi2 on itself. The slab was cut from the crystal at rev-vdW-DF2's lattice (a = 5.437 Å), and is 10.9 Å thick, with its lowest 50% of atoms held and Si outermost. In rev-vdW-DF2 it had the lowest surface energy of 18 endings of 9 low-index faces that aren't polar, each in its smallest cell, at chemical potentials midway between those of the film's equilibria with its two neighbouring solids. In rev-vdW-DF2's tests of this slab with Cl, CO and an adatom, a finer k-mesh than the energies' moved an energy of adsorption by up to 0.02 eV (2.5%), a wider cell (where the site was the same) by 0.009 eV (1.1%), and more held layers by 0.01 eV (1.2%), where the percentages are of those energies' mean size.", "method": "Plane-wave PAW DFT in our DFT code. rev-vdW-DF2 made the structures and vibrations, from starts that learned potentials proposed, and r²SCAN+rVV10, optB88-vdW and RPBE are single points on those structures. optB88-vdW is close kin to rev-vdW-DF2, so their agreement shows little. RPBE has no dispersion, so it binds large fragments too weakly, to the slab and to each other. A star marks what is adsorbed. Energies are electronic, with no zero-point energy unless they say so. PET-MAD ran with D3 dispersion. The slab is Ni36Si72, with its lowest 54 atoms held, in a cell of 1.15 nm² by 30 Å, with a dipole correction. Its k-mesh is 2×2 shifted for structures and 3×3 shifted for energies, which are extrapolated from a Gaussian smearing of 0.2 eV. Each energy had a search for lower electronic states. rev-vdW-DF2's also tested for a magnet, and the other methods have spin only where it found one. In a bond or a structure the slab's atoms are marked (s) and the layer's (l), and z is from the slab's highest atom under the layer alone. Atoms count as bonded within 1.22 times the sum of their covalent radii plus 0.1 Å, and hollows of different stacking aren't told apart. Wavenumbers are with the slab held still, so by the reduced mass the stretch of a bond to one of its atoms is too low, by up to about half where that atom is much the lighter. The layer is held still too, so the stretch of a heavy atom's bond to one of its light atoms can be several times too low. The layer serves as the surface. Its atoms stay near their places in the lowest arrangement found in which all touch the slab, and none of the slab's moves by over about 1.8 Å. Each energy is taken against that layer alone. Whatever the equation names is added to the whole layer. Whether such a layer would form, or last at a process's temperature, isn't tested here. Each reactant and product is at its lowest found, in a cell of its own with the whole layer. But SiH3Cl* was sought by landing the free molecule, so a lower form may lie behind a barrier. A path may pass through such a form, and the values still count from the given one.", "the_layer_alone_in_rev-vdW-DF2": {"copies_by_their_bonds": {"Si to 1 Ni and 3 Si": 9, "Si to 1 Si": 9}, "contacts_of_bonding_length_between_copies": {"Si–Si": 27}}, "search": "The learned potential PET-MAD began 18 scans and 40 guesses with the bonds half made, and refined the lowest. DFT tried 2 of its lowest paths, and a lower one may exist. Moves between sites are taken to be faster than the step.", "known_errors": ["Against 15 barriers of small molecules on Ru, Rh, Ir and NiAl, derived from measurements (three are those of functionals that match molecular beams, one of them RPBE), the mean absolute error was 0.41 eV (46% of the mean size) in rev-vdW-DF2, 0.50 (55%) in r²SCAN+rVV10, 0.35 (39%) in optB88-vdW and 0.16 (18%) in RPBE. On average rev-vdW-DF2 put the 7 from the gas 0.56 eV (77%) too low, the 5 splittings on the surface 0.29 eV (31%) too low and the 3 recombinations 0.28 eV (22%) too high. In rev-vdW-DF2, 29 differences between them of over 0.2 eV (0.87 on average) were 58% off, and 86% had the right sign. So rev-vdW-DF2 missed our pass mark (0.2 eV and 25%, with differences under 50% off and 85% right in sign). RPBE met it. Trends between faces are barely tested. No measured case had a halogen, a precursor or a large ligand, or was on Mo or a silicide.", "That check is of clean faces. Among spectators only two values were checked, water's binding among O on Ru and CO's barrier to burning among O on Rh (with 0.44 of a layer, against the measured 0.5), and the mean absolute error was 0.18 eV (20% of the mean size) in rev-vdW-DF2, 0.33 (37%) in r²SCAN+rVV10, 0.18 (21%) in optB88-vdW and 0.27 (30%) in RPBE. These are too few for a pass.", "A lower arrangement may exist. A fragment that is no step's reactant has seldom had such a start.", "Of 161 random states and tops on covered faces, a search twice as long from another seed found one lower by over 0.1 eV for 29 (18%), by 1.12 eV at most, and only a higher one for 25. It found one for 1 of the 2 that had none.", "In 14 random cases with no spin in the narrower cells, VASP's r²SCAN+rVV10 gave the saddles' heights over their two ends within 0.008 eV of this program's on average (1.0% of their mean size), and 0.04 eV at worst."], "outcome": "The top is a saddle that was converged on DFT's forces, with a negative curvature along its mode. DFT relaxations from its two sides gave the structures before and after it. Those could stop at 0.05 eV/Å, so either may be a shelf and no true minimum.", "top_above_the_reactants_eV": {"covered": {"rev-vdW-DF2": 0.71, "r²SCAN+rVV10": 0.79, "optB88-vdW": 0.75, "RPBE": 0.94, "range": "0.23 eV, 29% of their mean size (0.08 eV without RPBE)"}, "clean": {"rev-vdW-DF2": 0.55, "r²SCAN+rVV10": 0.61, "optB88-vdW": 0.62, "RPBE": 0.76}}, "top_above_the_free_molecule_eV": {"covered": {"rev-vdW-DF2": 0.45, "r²SCAN+rVV10": 0.52, "optB88-vdW": 0.43, "RPBE": 1.1, "range": "0.67 eV, 107% of their mean size (0.09 eV without RPBE)", "signs": "agree"}, "clean": {"rev-vdW-DF2": 0.26, "r²SCAN+rVV10": 0.31, "optB88-vdW": 0.25, "RPBE": 0.91}}, "top_above_the_products_eV": {"covered": {"rev-vdW-DF2": 1.79, "r²SCAN+rVV10": 2.0, "optB88-vdW": 2.0, "RPBE": 1.93, "range": "0.21 eV, 11% of their mean size (0.21 eV without RPBE)"}, "clean": {"rev-vdW-DF2": 1.44, "r²SCAN+rVV10": 1.68, "optB88-vdW": 1.5, "RPBE": 1.53}}, "reaction_energy_eV": {"covered": {"rev-vdW-DF2": -1.07, "r²SCAN+rVV10": -1.22, "optB88-vdW": -1.25, "RPBE": -0.99, "range": "0.26 eV, 23% of their mean size (0.18 eV without RPBE)", "signs": "agree"}, "clean": {"rev-vdW-DF2": -0.89, "r²SCAN+rVV10": -1.07, "optB88-vdW": -0.88, "RPBE": -0.76}}, "rise_of_the_top_from_the_clean_face_eV": {"rev-vdW-DF2": 0.2, "r²SCAN+rVV10": 0.21, "optB88-vdW": 0.18, "RPBE": 0.19, "range": "0.03 eV, 15% of their mean size (0.03 eV without RPBE)", "signs": "agree"}, "rates": {"about": "By transition-state theory, at kT/h over the highest in free energy of the top and the two sides, with no tunnelling, diffusion or count of equivalent paths. Where two fragments meet, a constant is per site, and is to be multiplied by both coverages. The adsorbate's atoms vibrate harmonically on a rigid slab, with imaginary modes and those under 50 cm⁻¹ raised to that, which understates the entropy of what is loosely bound. They leave out the layer's own vibrations and the entropy of its arrangements.", "°C": [200, 300, 400], "forward": {"rev-vdW-DF2_zero_point_change_to_the_top_eV": -0.04, "rev-vdW-DF2_prefactor_over_the_top_at_300_°C_per_s": "8.3e+11", "log10_rate_constant_per_s": {"rev-vdW-DF2": [4.7, 6.0, 6.9], "r²SCAN+rVV10": [3.9, 5.4, 6.3], "optB88-vdW": [4.3, 5.7, 6.6], "RPBE": [2.3, 4.0, 5.2], "range": [2.4, 2.0, 1.7], "range_without_RPBE": [0.8, 0.6, 0.6]}}, "backward": {"rev-vdW-DF2_zero_point_change_to_the_top_eV": -0.02, "rev-vdW-DF2_prefactor_over_the_top_at_300_°C_per_s": "3.4e+12", "log10_rate_constant_per_s": {"rev-vdW-DF2": [-6.3, -3.0, -0.7], "r²SCAN+rVV10": [-8.6, -4.9, -2.3], "optB88-vdW": [-8.6, -4.9, -2.3], "RPBE": [-7.8, -4.3, -1.8], "range": [2.3, 1.9, 1.6], "range_without_RPBE": [2.3, 1.9, 1.6]}}, "from_the_gas": {"about": "Of an ideal gas that is trapped at every collision, and then either leaves or takes this step, on 15 sites a nm².", "collisions_per_site_and_s_at_10_Pa": [9900.0, 9000.0, 8300.0], "log10_chance_per_collision": {"rev-vdW-DF2": [-7.7, -6.7, -5.9], "r²SCAN+rVV10": [-8.4, -7.3, -6.5], "optB88-vdW": [-7.4, -6.4, -5.7], "RPBE": [-14.5, -12.3, -10.8], "range": [7.1, 5.9, 5.1], "range_without_RPBE": [1.0, 0.9, 0.8]}}}, "in_rev-vdW-DF2": {"apart": {"SiH3Cl*": "no bond to the slab", "Cl*": "Cl to 1 Si", "SiH3*": "Si to 1 Si"}, "along_the_path": {"before": {"eV_against_the_top_on_the_structures_mesh": -0.7, "parting_Si1–Cl5_Å": 2.08, "bonded": "no bond to the slab"}, "top": {"eV_against_the_top_on_the_structures_mesh": 0.0, "parting_Si1–Cl5_Å": 2.33, "bonded": "Si to 1 Si"}, "after": {"eV_against_the_top_on_the_structures_mesh": -1.25, "parting_Si1–Cl5_Å": 3.91, "bonded": "Si to 1 Si; Cl to 1 Si"}}, "at_the_top": {"bonds_to_the_slab_Å": {"Si1–Si(l)": [2.58]}, "own_bonds_Å": {"Si1–H2": 1.53, "Si1–H3": 1.49, "Si1–H4": 1.49, "Si1–Cl5": 2.33}, "bader_charge_e": -0.25, "bader_charges_e": {"Si1": 2.33, "H2": -0.63, "H3": -0.64, "H4": -0.63, "Cl5": -0.68}, "work_function_eV": {"the_layer_alone": 4.77, "with_it": 5.09}, "wavenumbers_cm-1": "236i 29 40 52 106 164 251 516 622 830 865 1007 1905 2126 2160", "structure_Å": "Si1 0.00 0.00 5.17; H2 -1.48 0.13 4.80; H3 0.49 1.39 5.39; H4 -0.14 -0.76 6.45; Cl5 2.03 -1.09 4.86; Si(l) 0.16 -0.14 2.61"}}, "notes": ["SiH3Cl* is taken as it lands from the gas, with no full bond from its Si to the slab. A form with one may be much lower, and may be the one in which it lands on another face.", "In RPBE the reactant lies above the free molecule at this structure, so barriers and rates from that state mean little there."], "notes_on_the_results": {"doubts": ["SiH3* moves an atom of the slab or the layer by 1.41 Å, so it doesn't simply lie on the face as that was cut."]}, "run_times": ["a search for a fragment's layers with the learned potential PET-MAD (129 atoms): 3,088 s on 16 vCPUs (AMD EPYC).", "anneals by molecular dynamics, and relaxations with a learned potential, and not DFT (126 atoms): 99 s on one shared H100.", "relaxations with a learned potential, and not DFT (126 atoms): 1 s on one shared H100.", "rev-vdW-DF2 relaxation of a slab in our DFT code (126 atoms): 89 s on 16 vCPUs (AMD EPYC).", "rev-vdW-DF2 single point on a slab in our DFT code, with a search for lower electronic states, 4 runs (126 to 131 atoms): 62 to 525 s each on 16 vCPUs (AMD EPYC, Intel Xeon).", "a search for a fragment's poses with the learned potential PET-MAD (131 atoms): 320 s on 16 vCPUs (AMD EPYC).", "a search for a step's saddles with the learned potential PET-MAD (131 atoms): 2,016 s on 16 vCPUs (Intel Xeon).", "rev-vdW-DF2 search for a saddle and its ends in our DFT code, with the learned potential PET-MAD choosing the steps (131 atoms): 1,460 s on 16 vCPUs (Intel Xeon).", "r²SCAN+rVV10 single point on a slab in our DFT code, with a search for lower electronic states, 2 runs (126 to 131 atoms): 230 to 443 s each on 16 vCPUs (AMD EPYC, Intel Xeon).", "optB88-vdW single point on a slab in our DFT code, with a search for lower electronic states, 2 runs (126 to 131 atoms): 71 to 143 s each on 16 vCPUs (AMD EPYC, Intel Xeon).", "RPBE single point on a slab in our DFT code, with a search for lower electronic states, 2 runs (126 to 131 atoms): 53 to 61 s each on 16 vCPUs (AMD EPYC).", "rev-vdW-DF2 force constants of an adsorbate by finite differences in our DFT code (131 atoms): 468 s on 16 vCPUs (AMD EPYC)."]}